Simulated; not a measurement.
{"formula": "Cu2C4N2H3SCl", "space_group": "P-1", "property": "electronic permittivity and Born charges", "method": {"name": "HSE06 perturbation theory, with the ions held, on the structure from r²SCAN+rVV10", "program": "dft", "known_error": "In our tests of HSE06 on 19 crystals without moments, the electronic permittivity was typically 2% from the measured one, and at worst 35% too low, but no tested crystal was molecular or hydrogen-bonded."}, "notes": ["The indices and the reflectance, at normal incidence, hold well below the gap and above the vibrations, and the polarisability is by Clausius and Mossotti's relation. A single permittivity is a mean over directions, and the single index and the reflectance follow from the mean electronic permittivity. The principal indices are listed lowest first, and the birefringence is their spread.", "Tensors have x along a and y in the plane of a and b, and a Born tensor is that of the atom at its site's listed position, with a row for each direction of the field. An element's sites are numbered in the structure's order.", "The structure's stability wasn't tested in HSE06.", "The remaining notes are on the crystal's structure and ground state.", "r²SCAN binds monovalent Cu in halides too weakly against divalent Cu and the metal, by 0.3 to 0.5 eV for each Cu atom in our tests against measurement. So it makes the real CuCl, CuBr and CuI unstable, and halides with less Cu too stable.", "r²SCAN+rVV10 puts Cu's and Ag's filled d levels too high, so such a compound's gap is typically 0.6 to 1.1 eV too narrow, and can close."], "caution": "Some of these results are doubtful; see the notes after them.", "values": {"electronic_permittivity": 4.16, "refractive_index": 2.04, "principal_refractive_indices": [1.843, 2.103, 2.161], "birefringence": 0.318, "reflectance_below_the_gap": 0.117, "electronic_polarisability_Å3_per_formula_unit": 18.7, "electronic_permittivity_tensor": [[3.74, -0.49, -0.27], [-0.49, 4.34, -0.04], [-0.27, -0.04, 4.41]], "born_charges_e": [{"site": "Cu1", "mean": 0.78, "tensor": [[1.04, 0.03, 0.01], [0.02, 0.52, 0.35], [-0.03, 0.38, 0.77]]}, {"site": "Cu2", "mean": 0.66, "tensor": [[0.49, 0.01, 0.12], [0.01, 0.84, -0.24], [0.28, -0.29, 0.66]]}, {"site": "C1", "mean": -0.48, "tensor": [[-0.45, 0.36, 0.05], [0.43, -0.79, 0.03], [0.09, -0.01, -0.19]]}, {"site": "C2", "mean": 0.45, "tensor": [[0.22, -0.15, 0.08], [-0.02, 0.5, -0.42], [-0.18, -0.06, 0.64]]}, {"site": "C3", "mean": 0.67, "tensor": [[-0.08, 0.02, -0.32], [-0.03, 0.06, -0.03], [-0.28, -0.04, 2.04]]}, {"site": "C4", "mean": 0.53, "tensor": [[0.44, -0.14, -0.29], [-0.23, 0.41, 0.3], [-0.12, -0.11, 0.74]]}, {"site": "N1", "mean": -0.73, "tensor": [[-0.5, 0.19, 0.3], [0.1, -0.27, -0.1], [0.67, -0.64, -1.41]]}, {"site": "N2", "mean": -0.74, "tensor": [[-0.34, -0.11, 0.16], [-0.05, -0.41, 0.22], [-0.29, 0.81, -1.49]]}, {"site": "H1", "mean": 0.29, "tensor": [[0.26, 0, -0.07], [0.04, 0.12, 0.01], [-0.08, 0, 0.47]]}, {"site": "H2", "mean": 0.2, "tensor": [[0.15, -0.07, 0.04], [-0.06, 0.23, -0.04], [0.1, -0.04, 0.21]]}, {"site": "H3", "mean": 0.19, "tensor": [[0.13, -0.04, -0.04], [-0.08, 0.24, 0.07], [-0.08, 0.08, 0.19]]}, {"site": "S", "mean": -0.37, "tensor": [[-0.05, -0.24, -0.04], [-0.16, -0.1, -0.24], [-0.05, -0.19, -0.96]]}, {"site": "Cl", "mean": -1.44, "tensor": [[-1.31, 0.14, 0], [0.03, -1.35, 0.11], [-0.02, 0.1, -1.66]]}]}, "structure": {"cell": {"a": 3.779, "b": 8.018, "c": 10.191, "alpha": 96.66, "beta": 92.84, "gamma": 95.11}, "sites": [["Cu", "2i", 0.0455, 0.429, 0.3782], ["Cu", "2i", 0.3607, 0.8982, 0.6091], ["C", "2i", 0.0073, 0.2432, 0.9082], ["C", "2i", 0.0787, 0.6284, 0.1634], ["C", "2i", 0.1319, 0.2346, 0.6496], ["C", "2i", 0.1678, 0.112, 0.8422], ["N", "2i", 0.0144, 0.6308, 0.292], ["N", "2i", 0.2286, 0.1059, 0.7134], ["H", "2i", 0.0457, 0.7537, -0.0119], ["H", "2i", 0.2027, 0.5195, 0.1206], ["H", "2i", 0.2517, 0.007, 0.8903], ["S", "2i", 0.1914, 0.2217, 0.481], ["Cl", "2i", 0.4637, 0.7237, 0.7907]], "relaxed_in": "r²SCAN+rVV10", "starting_structure": "a measured one from the Crystallography Open Database"}, "ground_state": {"method": "r²SCAN+rVV10", "program": "dft", "energy_above_hull_meV_per_atom": 231, "magnetic_order": "none"}, "notes_on_the_results": {"notes": ["Light that passes straight through the layers has indices of 1.856 and 2.149, which differ by 0.292.", "Where the gap without exact exchange is narrow or closed, as it is here, HSE06's electronic permittivity can be far off."]}, "run_times": {"this_property": ["HSE06 single point (26 atoms, 30 k-points): 40 s on 16 vCPUs (Intel Xeon).", "HSE06 DFPT permittivity and Born charges with their ground state (26 atoms, 30 k-points, further k-points of its own for the field's response): 5.3 min on 32 vCPUs (Intel Xeon).", "Together these used 3.0 vCPU-hours."]}}